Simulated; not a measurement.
{"formula": "BaRh6SiSb3", "space_group": "P-6m2", "property": "orbital make-up of the electronic states", "method": {"name": "r²SCAN, with Löwdin's projections of the states", "program": "our DFT code", "known_error": "In our tests on 61 crystals, our DFT code and VASP agreed within 0.05 eV on a centre and 1 point on a share nine times in ten, but another choice of orbitals often changes a share by 10 to 60% of itself, and typically moves a centre by 0.1 eV, or by 0.3 for an early metal's d and 0.7 for a metal's p."}, "notes": ["Our DFT code projects the states on free atoms' orbitals, made orthogonal by Löwdin's method, and our own script averages over energy, so counts and shares are approximate.", "A shell's centre is the mean energy of the middle 80% of its filled states, over all its element's atoms, and its marks are the means around their 10% and 90% points. Its count includes its share of the bonds, so a formally empty shell has one too.", "Energies are from the Fermi level, and states are counted down to −12 eV, or −17 for Ba 5p, Si 3p, Sb 5s and Sb 5p. A shell may have gaps between its marks, so its centre is a mean and needn't be a level. Weight in a distant band can pull a mark far out, and the centre too.", "Densities of states are of both spins, and are converged to about 5%, except beside narrow peaks and in dips. Those at the Fermi level are averaged over about 0.1 eV, so beside a steep edge they take in its tail.", "The rest of the states lies in shells that aren't named, such as most elements' outer s, or in no orbital, as between the atoms. Most metals' empty p shells aren't projected on, so their neighbours' counts and shares take in part of that weight.", "The empty d shell of Ba is projected on for the shares, and not for the counts.", "The d shell of Ba is wide enough to take in part of the neighbours' states, so its weight at the Fermi level can be too high.", "These states are calculated without spin–orbit coupling, which would split Ba 5p and Sb 5p."], "structure": {"cell": {"a": 7.523, "c": 3.997}, "sites": [["Ba", "1a", 0, 0, 0], ["Rh", "3j", 0.5237, 0.4763, 0], ["Rh", "3k", 0.2124, 0.7876, 0.5], ["Si", "1c", "1/3", "2/3", 0], ["Sb", "3k", 0.8052, 0.1948, 0.5]], "relaxed_in": "r²SCAN", "starting_structure": "a calculated one from the Open Quantum Materials Database"}, "values": {"filled_shells": {"Ba 5p": {"electrons_per_atom": 5.9, "centre_eV": -13.39, "lower_mark_eV": -13.9, "upper_mark_eV": -10.3}, "Rh 4d": {"electrons_per_atom": 8.5, "centre_eV": -2.7, "lower_mark_eV": -5.0, "upper_mark_eV": -1.1}, "Si 3p": {"electrons_per_atom": 2.6, "centre_eV": -4.55, "lower_mark_eV": -6.1, "upper_mark_eV": -1.9}, "Sb 5s": {"electrons_per_atom": 1.6, "centre_eV": -10.32, "lower_mark_eV": -12.7, "upper_mark_eV": -5.5}, "Sb 5p": {"electrons_per_atom": 3.4, "centre_eV": -4.25, "lower_mark_eV": -7.3, "upper_mark_eV": -1.4}}, "states_at_the_fermi_level_per_eV_per_atom": 0.36, "mean_states_per_eV_per_atom_in_ranges_from_the_fermi_level": {"−1.5 to 0 eV": 0.7, "−0.3 to 0 eV": 0.35, "0 to 0.3 eV": 0.52, "0 to 1.5 eV": 0.48}, "shares_at_the_fermi_level_percent": {"Rh 4d": 67, "Sb 5p": 17, "Ba 5d": 5, "Si 3p": 4, "Sb 5s": 2, "the rest": 6}, "states_at_the_fermi_level_per_eV_per_atom_of_its_element": {"Ba 5d": 0.18, "Rh 4d": 0.45, "Si 3p": 0.14, "Sb 5s": 0.028, "Sb 5p": 0.23}}, "ground_state": {"method": "r²SCAN", "program": "our DFT code", "energy_above_hull_meV_per_atom": 44, "magnetic_order": "none"}, "notes_on_the_results": {"notes": ["Within 1.5 eV of the Fermi level the density of states, per eV and atom and averaged over about 0.1 eV, is highest (2.16) at the lower end of that range. Within 1.5 eV of the Fermi level it is lowest (0.32) at −0.10 eV."]}, "run_times": {"this_property": ["Our DFT code, r²SCAN single point with density of states, 2 runs (11 atoms, 324 k-points, 1,700-point k-mesh for the density of states): 30 to 31 s each on 16 vCPUs (AMD EPYC).", "Of these, the runs added for the analysis of the shells (methods run: r²SCAN) used 8.3 vCPU-minutes.", "Of these, the runs added for the analysis of the Fermi level (methods run: r²SCAN) used 8.0 vCPU-minutes.", "A calculation may also rest on runs that weren't added for it."]}}